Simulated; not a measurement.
{"material": "Au on In₂AsP(001)", "family": "semiconductors under one contact", "design": {"semiconductor": "In2AsP", "face": "(001)", "contact": "Au"}, "name": "Au on In₂AsP(001)", "semiconductor": "In2AsP", "semiconductor_face": "(001)", "contact": "Au", "contact_structure": "fcc", "contact_space_group": "Fm-3m", "spin": "none, so any magnetic order is left out", "terminating_element": null, "segregated_element": null, "method": "Periodic cells of alternating semiconductor and contact, each with two interfaces and its own orientation of the contact, which takes the strain. The learned potential PET-MAD chose each cell's endings and arrangement. Our DFT code then relaxed all but the semiconductor's middle in r²SCAN (PAW, 480 eV). A barrier joins r²SCAN's Fermi level to the bulk's HSE06 band edges through the electrostatic potential in that middle, with spin–orbit coupling in the valence edge. It and the interface energy are means of the cell's two interfaces. The interface energy is against the bulk semiconductor and the strained contact, whose strain energy is the learned potential's, at the chemical potentials given, which are in the middle of any range that is left free, and against the pure element for any added atoms. That with no reservoir has each cell at the potentials that favour it least, of those that the two crystals allow with the difference between the two mixed elements held as given. A relaxation has settled once its forces are under 0.12 eV/Å and the next step promises under 0.03 eV, or once they are under 0.35 eV/Å and two steps have gained under 0.03 eV.", "check_against_measurements": {"summary": "The calculated electron barriers were compared with 84 published values, for cleanly laid metals and a few silicides on 16 semiconductors, and their difference between two semiconductors under one contact was 0.42 eV off (root mean square), or 0.38 eV without two partly finished cases. Diamond, SiC, GaN and ZnO were then set aside, as their barriers had been 0.6 to 1.2 eV off in separate checks of changing the contact, and on the other eleven it was 0.30 eV off, against 0.58 eV for predicting none, with barriers that were 0.16 eV too low on average, and nearly 0.4 eV on ZnS, ZnTe and CdTe. The difference between two contacts on one III–V crystal was worse than predicting none, and so was that between two nitrides or other such compounds on Si or Ge. On Ge, counting a later comparison, six of the seven contacts that were calculated under 0.35 eV measure 0.49 to 0.60. The ordered alloys, InAs, GaSb, AlSb, AlP, BP, BAs, BeTe, CdSe, the polar faces of CdS, compound contacts on any of these but Si and Ge, hole barriers, interface energies and the effect of changing the face are unchecked.", "properties": {"electron barrier": {"bar": "missed, with an error in a change of 0.42 eV, against a bar of 0.40 and 1.50 for predicting no change, once two partly finished cases are counted", "least_change_taken_as_resolved": "0.45 eV"}}, "failed": {"a barrier's change between two contacts on one III–V crystal": "an error in a change of 0.22 eV, against a bar of 0.40 and 0.17 for predicting no change", "a barrier's change between two nitrides or other such compounds on Si or Ge": "an error in a change of 0.36 eV, against a bar of 0.40 and 0.26 for predicting no change"}}, "notes": ["arsenic's chemical potential is against its layers as r²SCAN relaxed them, which lie much further apart than in grey arsenic", "every interface is clean and at 0 K; the search lets the outer 3 to 4 Å of each crystal mix, which for a reactive metal can take up most or all of the contact, as that may be only 11 Å thick", "the search is short and can miss the lowest arrangement, and the barriers have no image lowering or band bending", "the k-mesh is shifted to leave out the zone's centre, so states at a band's very edge aren't sampled; a negative barrier means that the Fermi level lies in the band, and its size is rough", "VASP supplied the band edges' small steps from the k-mesh to the true extrema, and the spin–orbit shift", "the two mixed elements' chemical potentials differ as the energies of formation of InAs and InP do, or as nearly as the contact allows", "In₂AsP is an ordered crystal, which stands for the alloy with equal parts"], "caution": "Some of these results are doubtful; see the notes after them.", "electron_barrier_eV": 0.07, "hole_barrier_eV": 0.68, "hse06_band_gap_eV": 0.75, "interface_energy_J_per_m2": 0.38, "interface_energy_with_no_reservoir_J_per_m2": 0.6, "values_are": "means over the cells", "cells_without_a_result": 0, "barrier_standard_error_eV": 0.07, "barrier_standard_error_is": "from the 0.14 eV by which such a contact's cells usually scatter", "chemical_potentials_against_the_elements_eV": {"In": -0.37, "As": -0.39, "P": -0.37, "Au": 0.0}, "cells": [{"contact_face": "(100)", "contact_strains_percent": [3.0, 3.0], "area_angstrom2": 36.1, "formula": "As10Au27In21P8", "electron_barrier_eV": 0.18, "hole_barrier_eV": 0.57, "interface_energy_J_per_m2": 0.36, "k_mesh": [4, 4, 1], "largest_force_eV_per_angstrom": 0.025, "relaxation_settled": true, "thickest_mixed_layer_angstrom": 2.2, "contact_atoms": 27, "contact_atoms_over_3.6_angstrom_from_the_semiconductors": 13, "structure_from_the_learned_potential": {"lattice_angstrom": [[4.247, 4.248, 0.0], [-4.247, 4.248, 0.0], [-2.126, 2.095, 43.09]], "species": ["Au", "Au", "Au", "Au", "Au", "Au", "Au", "Au", "In", "In", "As", "As", "In", "In", "P", "P", "In", "In", "As", "As", "In", "In", "P", "P", "In", "In", "As", "As", "In", "In", "P", "P", "In", "In", "As", "As", "In", "In", "P", "P", "In", "In", "As", "As", "In", "In", "Au", "Au", "Au", "Au", "Au", "Au", "Au", "In", "Au", "Au", "Au", "Au", "Au", "Au", "Au", "Au", "Au", "Au", "Au", "Au"], "cartesian_positions_angstrom": [[2.125, 2.138, -16.037], [-2.122, 2.138, -16.037], [-0.0, 4.26, -16.025], [-0.0, 0.012, -16.028], [2.124, 4.263, -14.094], [-2.123, 4.263, -14.094], [0.002, 2.134, -13.926], [0.002, 6.382, -13.926], [0.001, 0.01, -12.126], [0.002, 4.258, -12.126], [-2.122, 4.253, -10.517], [2.126, 4.253, -10.517], [2.123, 2.13, -8.95], [2.123, 6.378, -8.95], [0.0, 6.372, -7.501], [0.0, 2.124, -7.501], [0.0, 0.0, -6.048], [0.0, 4.248, -6.048], [2.124, 4.248, -4.501], [-2.124, 4.248, -4.501], [2.124, 2.124, -2.952], [2.124, 6.372, -2.952], [0.0, 6.372, -1.5], [0.0, 2.124, -1.5], [0.0, 0.0, -0.047], [0.0, 4.248, -0.047], [2.124, 4.248, 1.5], [-2.124, 4.248, 1.5], [2.124, 2.124, 3.048], [2.124, 6.372, 3.048], [0.0, 6.372, 4.501], [0.0, 2.124, 4.501], [0.0, 0.0, 5.954], [0.0, 4.248, 5.954], [2.124, 4.248, 7.501], [-2.124, 4.248, 7.501], [2.117, 2.124, 9.047], [2.118, 6.372, 9.044], [-0.004, 6.365, 10.504], [-0.007, 2.118, 10.504], [-0.004, 8.49, 11.949], [-0.005, 4.242, 11.95], [2.12, 4.216, 13.516], [-2.128, 4.25, 13.517], [2.118, 6.357, 15.09], [-2.129, 6.357, 15.157], [0.023, 6.36, 16.923], [-0.034, 2.11, 16.924], [2.117, 4.234, 17.137], [-2.127, 4.241, 17.139], [2.12, 6.359, 19.076], [-0.007, 8.477, 19.092], [-0.003, 4.233, 19.094], [-2.131, 6.36, 19.095], [-0.0, 6.357, 21.088], [2.12, 4.255, 21.105], [-2.128, 4.215, 21.104], [-0.007, 2.107, 21.087], [-0.002, 4.232, 23.087], [-2.127, 6.356, 23.083], [2.121, 6.357, 23.102], [-0.003, 8.48, 23.087], [-0.0, 2.108, 25.076], [-2.126, 4.234, 25.074], [2.122, 4.229, 25.074], [-0.005, 6.356, 25.076]]}, "structure_relaxed_in_r2scan": {"lattice_angstrom": [[4.247, 4.248, 0.0], [-4.247, 4.248, 0.0], [-2.131, 2.098, 43.069]], "species": ["Au", "Au", "Au", "Au", "Au", "Au", "Au", "Au", "In", "In", "As", "As", "In", "In", "P", "P", "In", "In", "As", "As", "In", "In", "P", "P", "In", "In", "As", "As", "In", "In", "P", "P", "In", "In", "As", "As", "In", "In", "P", "P", "In", "In", "As", "As", "In", "In", "Au", "Au", "Au", "Au", "Au", "Au", "Au", "In", "Au", "Au", "Au", "Au", "Au", "Au", "Au", "Au", "Au", "Au", "Au", "Au"], "cartesian_positions_angstrom": [[2.125, 2.136, -16.039], [-2.122, 2.136, -16.038], [0.002, 4.26, -16.023], [0.002, 0.012, -16.031], [2.125, 4.259, -14.081], [-2.122, 4.259, -14.081], [0.002, 2.134, -13.963], [0.001, 6.382, -13.963], [0.001, 0.01, -12.132], [0.001, 4.257, -12.128], [-2.124, 4.252, -10.504], [2.125, 4.252, -10.504], [2.124, 2.128, -8.949], [2.124, 6.376, -8.949], [0.0, 6.372, -7.501], [0.0, 2.124, -7.501], [0.0, 0.0, -6.048], [0.0, 4.248, -6.048], [2.124, 4.248, -4.501], [-2.124, 4.248, -4.501], [2.124, 2.124, -2.952], [2.124, 6.372, -2.952], [0.0, 6.372, -1.5], [0.0, 2.124, -1.5], [0.0, 0.0, -0.047], [0.0, 4.248, -0.047], [2.124, 4.248, 1.5], [-2.124, 4.248, 1.5], [2.124, 2.124, 3.048], [2.124, 6.372, 3.048], [0.0, 6.372, 4.501], [0.0, 2.124, 4.501], [0.0, 0.0, 5.954], [0.0, 4.248, 5.954], [2.124, 4.248, 7.501], [-2.124, 4.248, 7.501], [2.12, 2.123, 9.041], [2.12, 6.371, 9.039], [-0.002, 6.368, 10.481], [-0.006, 2.12, 10.481], [-0.006, 8.491, 11.922], [-0.006, 4.244, 11.922], [2.118, 4.223, 13.474], [-2.13, 4.258, 13.474], [2.117, 6.363, 15.057], [-2.131, 6.363, 15.124], [0.018, 6.361, 16.93], [-0.032, 2.114, 16.93], [2.116, 4.25, 17.118], [-2.131, 4.223, 17.119], [2.116, 6.359, 19.109], [-0.008, 8.483, 19.123], [-0.007, 4.236, 19.124], [-2.131, 6.359, 19.101], [0.002, 6.359, 21.126], [2.117, 4.251, 21.151], [-2.131, 4.219, 21.15], [-0.017, 2.111, 21.126], [-0.007, 4.235, 23.114], [-2.13, 6.359, 23.109], [2.117, 6.359, 23.155], [-0.007, 8.483, 23.114], [0.0, 2.111, 25.092], [-2.13, 4.241, 25.1], [2.117, 4.227, 25.1], [-0.013, 6.359, 25.092]]}}, {"contact_face": "(110)", "contact_strains_percent": [3.0, -2.9], "area_angstrom2": 72.2, "formula": "As20Au54In42P16", "electron_barrier_eV": -0.0, "hole_barrier_eV": 0.75, "interface_energy_J_per_m2": 0.3, "rough_electron_barriers_at_the_semiconductors_upper_and_lower_faces_from_the_field_in_its_middle_eV": [0.2, -0.2], "k_mesh": [4, 4, 1], "largest_force_eV_per_angstrom": 0.039, "relaxation_settled": true, "thickest_mixed_layer_angstrom": 0.0, "contact_atoms": 54, "contact_atoms_over_3.6_angstrom_from_the_semiconductors": 34, "structure_from_the_learned_potential": {"lattice_angstrom": [[8.495, 0.0, 0.0], [0.0, 8.496, 0.0], [4.233, -1.449, 42.903]], "species": ["Au", "Au", "Au", "Au", "Au", "Au", "Au", "Au", "Au", "Au", "Au", "Au", "Au", "Au", "Au", "Au", "Au", "Au", "In", "In", "In", "In", "In", "In", "As", "As", "As", "As", "In", "In", "In", "In", "P", "P", "P", "P", "In", "In", "In", "In", "As", "As", "As", "As", "In", "In", "In", "In", "P", "P", "P", "P", "In", "In", "In", "In", "As", "As", "As", "As", "In", "In", "In", "In", "P", "P", "P", "P", "In", "In", "In", "In", "As", "As", "As", "As", "In", "In", "In", "In", "P", "P", "P", "P", "In", "In", "In", "In", "As", "As", "As", "As", "In", "In", "In", "In", "Au", "Au", "Au", "Au", "Au", "Au", "Au", "Au", "Au", "Au", "Au", "Au", "Au", "Au", "Au", "Au", "Au", "Au", "Au", "Au", "Au", "Au", "Au", "Au", "Au", "Au", "Au", "Au", "Au", "Au", "Au", "Au", "Au", "Au", "Au", "Au"], "cartesian_positions_angstrom": [[8.495, 3.56, -17.42], [4.247, 0.699, -17.426], [4.248, 3.56, -17.42], [8.495, 0.699, -17.426], [4.247, 6.379, -17.295], [0.001, 6.379, -17.294], [6.37, 2.129, -16.081], [2.123, 2.129, -16.081], [6.371, 7.778, -15.86], [6.371, 4.978, -15.853], [2.123, 4.978, -15.852], [2.123, 7.777, -15.858], [0.0, 0.697, -14.474], [4.248, 0.697, -14.473], [0.001, 3.556, -14.469], [4.247, 3.556, -14.468], [4.247, 6.376, -14.319], [8.491, 6.376, -14.318], [6.372, 2.126, -13.166], [2.124, 2.125, -13.165], [4.253, 7.951, -12.057], [0.005, 7.952, -12.057], [8.485, 4.805, -12.056], [4.238, 4.806, -12.055], [2.129, 8.481, -10.558], [2.116, 4.272, -10.558], [6.363, 4.271, -10.557], [6.376, 8.48, -10.557], [6.37, 6.376, -8.922], [6.371, 2.129, -8.967], [2.122, 6.375, -8.922], [2.124, 2.129, -8.967], [8.495, 6.372, -7.501], [8.495, 2.124, -7.501], [4.247, 6.372, -7.501], [4.247, 2.124, -7.501], [0.0, 0.0, -6.048], [8.495, 4.248, -6.048], [4.247, 0.0, -6.048], [4.247, 4.248, -6.048], [6.371, 8.496, -4.501], [6.371, 4.248, -4.501], [2.124, 8.496, -4.501], [2.124, 4.248, -4.501], [6.371, 6.372, -2.952], [6.371, 2.124, -2.952], [2.124, 6.372, -2.952], [2.124, 2.124, -2.952], [8.495, 6.372, -1.5], [8.495, 2.124, -1.5], [4.247, 6.372, -1.5], [4.247, 2.124, -1.5], [0.0, 0.0, -0.047], [8.495, 4.248, -0.047], [4.247, 0.0, -0.047], [4.247, 4.248, -0.047], [6.371, 8.496, 1.5], [6.371, 4.248, 1.5], [2.124, 8.496, 1.5], [2.124, 4.248, 1.5], [6.371, 6.372, 3.048], [6.371, 2.124, 3.048], [2.124, 6.372, 3.048], [2.124, 2.124, 3.048], [8.495, 6.372, 4.501], [8.495, 2.124, 4.501], [4.247, 6.372, 4.501], [4.247, 2.124, 4.501], [0.0, 0.0, 5.954], [8.495, 4.248, 5.954], [4.247, 0.0, 5.954], [4.247, 4.248, 5.954], [6.371, 8.496, 7.501], [6.371, 4.248, 7.501], [2.124, 8.496, 7.501], [2.124, 4.248, 7.501], [6.367, 6.372, 9.044], [6.367, 2.124, 9.058], [2.12, 6.372, 9.044], [2.12, 2.124, 9.058], [4.244, 6.365, 10.489], [8.491, 6.365, 10.489], [-0.004, 2.117, 10.521], [4.244, 2.118, 10.521], [-0.002, 8.473, 11.957], [4.246, 8.474, 11.957], [4.243, 4.258, 11.957], [8.49, 4.258, 11.957], [2.122, 8.435, 13.525], [2.12, 4.277, 13.525], [6.367, 4.276, 13.525], [6.37, 8.435, 13.525], [2.117, 2.108, 15.009], [6.364, 2.108, 15.009], [6.366, 6.354, 15.195], [2.119, 6.354, 15.195], [4.24, 7.759, 16.609], [4.242, 4.961, 16.621], [8.487, 7.759, 16.609], [8.49, 4.961, 16.621], [4.24, 2.114, 16.682], [8.488, 2.114, 16.682], [6.365, 3.535, 18.058], [2.117, 3.535, 18.058], [6.363, 0.679, 18.042], [2.116, 0.679, 18.042], [6.362, 6.351, 18.13], [2.114, 6.351, 18.13], [8.485, 7.773, 19.586], [4.238, 4.921, 19.613], [8.485, 4.921, 19.613], [4.237, 7.773, 19.586], [4.238, 2.105, 19.601], [8.485, 2.105, 19.601], [6.36, 0.682, 21.032], [2.113, 0.682, 21.032], [6.36, 3.517, 21.077], [2.113, 3.517, 21.077], [6.36, 6.339, 21.055], [2.113, 6.339, 21.055], [4.236, 2.106, 22.538], [8.483, 2.106, 22.538], [4.236, 4.928, 22.595], [8.483, 4.928, 22.595], [4.236, 7.749, 22.531], [8.483, 7.749, 22.53], [2.111, 3.52, 24.045], [6.359, 3.52, 24.046], [2.111, 6.336, 24.031], [6.358, 6.336, 24.031], [2.111, 0.679, 23.942], [6.359, 0.679, 23.943]]}, "structure_relaxed_in_r2scan": {"lattice_angstrom": [[8.495, 0.0, 0.0], [0.0, 8.496, 0.0], [4.238, -1.577, 42.845]], "species": ["Au", "Au", "Au", "Au", "Au", "Au", "Au", "Au", "Au", "Au", "Au", "Au", "Au", "Au", "Au", "Au", "Au", "Au", "In", "In", "In", "In", "In", "In", "As", "As", "As", "As", "In", "In", "In", "In", "P", "P", "P", "P", "In", "In", "In", "In", "As", "As", "As", "As", "In", "In", "In", "In", "P", "P", "P", "P", "In", "In", "In", "In", "As", "As", "As", "As", "In", "In", "In", "In", "P", "P", "P", "P", "In", "In", "In", "In", "As", "As", "As", "As", "In", "In", "In", "In", "P", "P", "P", "P", "In", "In", "In", "In", "As", "As", "As", "As", "In", "In", "In", "In", "Au", "Au", "Au", "Au", "Au", "Au", "Au", "Au", "Au", "Au", "Au", "Au", "Au", "Au", "Au", "Au", "Au", "Au", "Au", "Au", "Au", "Au", "Au", "Au", "Au", "Au", "Au", "Au", "Au", "Au", "Au", "Au", "Au", "Au", "Au", "Au"], "cartesian_positions_angstrom": [[8.495, 3.598, -17.452], [4.247, 0.734, -17.448], [4.247, 3.598, -17.452], [8.494, 0.734, -17.448], [4.247, 6.411, -17.302], [-0.0, 6.411, -17.302], [6.371, 2.135, -16.126], [2.124, 2.135, -16.126], [6.371, 7.788, -15.883], [6.371, 4.988, -15.875], [2.124, 4.988, -15.874], [2.124, 7.788, -15.883], [0.001, 0.702, -14.519], [4.248, 0.702, -14.519], [0.0, 3.558, -14.516], [4.248, 3.558, -14.516], [4.247, 6.373, -14.336], [8.495, 6.373, -14.336], [6.372, 2.121, -13.212], [2.124, 2.121, -13.212], [4.249, 7.972, -12.088], [0.002, 7.972, -12.088], [8.491, 4.787, -12.076], [4.244, 4.787, -12.076], [2.125, 8.448, -10.544], [2.121, 4.264, -10.548], [6.368, 4.264, -10.548], [6.372, 8.448, -10.544], [6.371, 6.359, -8.921], [6.371, 2.114, -8.976], [2.124, 6.359, -8.921], [2.124, 2.114, -8.976], [8.495, 6.372, -7.501], [8.495, 2.124, -7.501], [4.247, 6.372, -7.501], [4.247, 2.124, -7.501], [0.0, 0.0, -6.048], [8.495, 4.248, -6.048], [4.247, 0.0, -6.048], [4.247, 4.248, -6.048], [6.371, 8.496, -4.501], [6.371, 4.248, -4.501], [2.124, 8.496, -4.501], [2.124, 4.248, -4.501], [6.371, 6.372, -2.952], [6.371, 2.124, -2.952], [2.124, 6.372, -2.952], [2.124, 2.124, -2.952], [8.495, 6.372, -1.5], [8.495, 2.124, -1.5], [4.247, 6.372, -1.5], [4.247, 2.124, -1.5], [0.0, 0.0, -0.047], [8.495, 4.248, -0.047], [4.247, 0.0, -0.047], [4.247, 4.248, -0.047], [6.371, 8.496, 1.5], [6.371, 4.248, 1.5], [2.124, 8.496, 1.5], [2.124, 4.248, 1.5], [6.371, 6.372, 3.048], [6.371, 2.124, 3.048], [2.124, 6.372, 3.048], [2.124, 2.124, 3.048], [8.495, 6.372, 4.501], [8.495, 2.124, 4.501], [4.247, 6.372, 4.501], [4.247, 2.124, 4.501], [0.0, 0.0, 5.954], [8.495, 4.248, 5.954], [4.247, 0.0, 5.954], [4.247, 4.248, 5.954], [6.371, 8.496, 7.501], [6.371, 4.248, 7.501], [2.124, 8.496, 7.501], [2.124, 4.248, 7.501], [6.369, 6.374, 9.05], [6.369, 2.125, 9.063], [2.122, 6.374, 9.051], [2.122, 2.125, 9.063], [4.245, 6.385, 10.493], [8.493, 6.385, 10.493], [-0.002, 2.135, 10.52], [4.245, 2.135, 10.52], [-0.002, 8.494, 11.972], [4.245, 8.494, 11.972], [4.245, 4.275, 11.966], [8.492, 4.275, 11.966], [2.121, 8.464, 13.532], [2.121, 4.32, 13.527], [6.368, 4.32, 13.527], [6.368, 8.464, 13.532], [2.119, 2.151, 15.047], [6.366, 2.151, 15.047], [6.366, 6.391, 15.236], [2.118, 6.391, 15.236], [4.242, 7.746, 16.651], [4.242, 4.974, 16.644], [8.489, 7.747, 16.651], [8.489, 4.974, 16.644], [4.242, 2.131, 16.738], [8.49, 2.131, 16.738], [6.365, 3.55, 18.074], [2.118, 3.55, 18.074], [6.365, 0.682, 18.036], [2.118, 0.682, 18.036], [6.364, 6.353, 18.172], [2.117, 6.353, 18.172], [8.487, 7.768, 19.62], [4.239, 4.923, 19.658], [8.486, 4.924, 19.658], [4.239, 7.768, 19.62], [4.239, 2.108, 19.621], [8.487, 2.108, 19.621], [6.362, 0.684, 20.995], [2.115, 0.684, 20.995], [6.362, 3.508, 21.078], [2.114, 3.508, 21.078], [6.362, 6.332, 21.077], [2.114, 6.332, 21.077], [4.238, 2.074, 22.509], [8.485, 2.074, 22.509], [4.238, 4.899, 22.582], [8.485, 4.899, 22.582], [4.238, 7.734, 22.507], [8.485, 7.734, 22.507], [2.114, 3.469, 24.012], [6.361, 3.469, 24.012], [2.114, 6.29, 24.001], [6.361, 6.29, 24.001], [2.114, 0.632, 23.876], [6.362, 0.632, 23.876]]}}, {"contact_face": "(111)", "contact_strains_percent": [3.0, -0.9], "area_angstrom2": 90.2, "formula": "As25Au71In50P20", "electron_barrier_eV": 0.11, "hole_barrier_eV": 0.64, "interface_energy_J_per_m2": 0.48, "rough_electron_barriers_at_the_semiconductors_upper_and_lower_faces_from_the_field_in_its_middle_eV": [0.26, -0.04], "k_mesh": [4, 2, 1], "largest_force_eV_per_angstrom": 0.032, "relaxation_settled": true, "thickest_mixed_layer_angstrom": 2.0, "contact_atoms": 71, "contact_atoms_over_3.6_angstrom_from_the_semiconductors": 42, "structure_from_the_learned_potential": {"lattice_angstrom": [[4.247, 4.248, 0.0], [-12.742, 8.496, 0.0], [-0.485, 3.414, 43.3]], "species": ["Au", "Au", "Au", "Au", "Au", "Au", "Au", "Au", "Au", "Au", "Au", "Au", "Au", "Au", "Au", "Au", "Au", "Au", "Au", "Au", "Au", "Au", "Au", "Au", "In", "In", "In", "In", "In", "As", "As", "As", "As", "As", "In", "In", "In", "In", "In", "P", "P", "P", "P", "P", "In", "In", "In", "In", "In", "As", "As", "As", "As", "As", "In", "In", "In", "In", "In", "P", "P", "P", "P", "P", "In", "In", "In", "In", "In", "As", "As", "As", "As", "As", "In", "In", "In", "In", "In", "P", "P", "P", "P", "P", "In", "In", "In", "In", "In", "As", "As", "As", "As", "As", "In", "In", "In", "In", "In", "P", "P", "P", "P", "P", "In", "In", "In", "In", "In", "As", "As", "As", "As", "As", "In", "Au", "Au", "In", "In", "Au", "Au", "Au", "Au", "Au", "In", "Au", "Au", "In", "Au", "Au", "Au", "Au", "Au", "Au", "Au", "Au", "Au", "Au", "Au", "Au", "Au", "Au", "Au", "Au", "Au", "Au", "Au", "Au", "Au", "Au", "Au", "Au", "Au", "Au", "Au", "Au", "Au", "Au", "Au", "Au", "Au", "Au", "Au", "Au", "Au", "Au"], "cartesian_positions_angstrom": [[-8.136, 10.478, -16.858], [-0.389, 0.559, -16.82], [1.757, 2.661, -16.798], [-4.616, 6.905, -16.75], [-10.285, 8.34, -16.815], [-1.13, 3.37, -16.744], [-7.434, 7.604, -16.755], [-5.306, 9.775, -16.745], [-3.959, 4.052, -16.659], [1.03, 5.51, -16.682], [-6.777, 4.808, -16.635], [-1.784, 6.214, -16.629], [-8.619, 8.956, -14.512], [0.57, 3.726, -14.445], [-9.371, 11.633, -14.416], [-5.811, 8.158, -14.386], [-11.426, 9.514, -14.374], [-5.176, 5.366, -14.311], [-2.318, 4.498, -14.281], [-6.537, 10.971, -14.344], [-2.975, 7.326, -14.268], [-1.509, 1.706, -14.261], [-0.13, 6.568, -14.1], [-7.974, 6.137, -14.097], [-0.026, 0.105, -12.152], [-4.227, 8.541, -12.11], [-4.219, 4.15, -12.074], [-0.079, 4.689, -12.048], [-8.486, 8.009, -12.043], [2.104, 4.287, -10.557], [-10.636, 8.468, -10.556], [-6.362, 8.478, -10.527], [-6.362, 4.255, -10.511], [-2.134, 4.277, -10.465], [-6.391, 10.613, -8.947], [-2.134, 6.407, -8.92], [-6.359, 6.375, -8.936], [2.128, 2.13, -8.983], [-2.109, 2.117, -8.93], [-8.495, 6.372, -7.501], [0.0, 6.372, -7.501], [-4.247, 6.372, -7.501], [-8.495, 10.62, -7.501], [0.0, 2.124, -7.501], [-8.495, 8.496, -6.048], [-4.247, 4.248, -6.048], [-4.247, 8.496, -6.048], [0.0, 0.0, -6.048], [0.0, 4.248, -6.048], [-10.618, 8.496, -4.501], [-6.371, 4.248, -4.501], [-6.371, 8.496, -4.501], [2.124, 4.248, -4.501], [-2.124, 4.248, -4.501], [-6.371, 10.62, -2.952], [-2.124, 6.372, -2.952], [-6.371, 6.372, -2.952], [2.124, 2.124, -2.952], [-2.124, 2.124, -2.952], [-8.495, 6.372, -1.5], [0.0, 6.372, -1.5], [-4.247, 6.372, -1.5], [-8.495, 10.62, -1.5], [0.0, 2.124, -1.5], [-8.495, 8.496, -0.047], [-4.247, 4.248, -0.047], [-4.247, 8.496, -0.047], [0.0, 0.0, -0.047], [0.0, 4.248, -0.047], [-10.618, 8.496, 1.5], [-6.371, 4.248, 1.5], [-6.371, 8.496, 1.5], [2.124, 4.248, 1.5], [-2.124, 4.248, 1.5], [-6.371, 10.62, 3.048], [-2.124, 6.372, 3.048], [-6.371, 6.372, 3.048], [2.124, 2.124, 3.048], [-2.124, 2.124, 3.048], [-8.495, 6.372, 4.501], [0.0, 6.372, 4.501], [-4.247, 6.372, 4.501], [-8.495, 10.62, 4.501], [0.0, 2.124, 4.501], [-8.495, 8.496, 5.954], [-4.247, 4.248, 5.954], [-4.247, 8.496, 5.954], [0.0, 0.0, 5.954], [0.0, 4.248, 5.954], [-10.618, 8.496, 7.501], [-6.371, 4.248, 7.501], [-6.371, 8.496, 7.501], [2.124, 4.248, 7.501], [-2.124, 4.248, 7.501], [-6.373, 10.612, 9.048], [-2.126, 6.37, 9.06], [-6.367, 6.373, 9.06], [2.11, 2.124, 9.043], [-2.136, 2.134, 9.054], [-8.505, 10.625, 10.481], [-0.006, 2.128, 10.492], [-8.497, 6.317, 10.503], [-0.006, 6.409, 10.517], [-4.244, 6.356, 10.523], [-8.542, 8.475, 11.881], [0.027, 4.264, 11.924], [4.207, 4.251, 11.946], [-4.189, 8.458, 12.007], [-4.281, 4.267, 12.025], [-6.42, 8.373, 13.42], [-2.08, 4.274, 13.488], [-10.639, 8.547, 13.478], [2.109, 4.168, 13.545], [-6.367, 4.293, 13.681], [-6.518, 10.544, 14.841], [2.072, 2.072, 14.932], [-6.576, 6.454, 14.979], [-1.935, 2.112, 15.016], [-1.835, 6.325, 15.195], [-3.582, 4.964, 16.906], [-7.15, 8.484, 16.862], [-8.907, 6.165, 16.882], [0.31, 6.479, 16.912], [-8.299, 11.127, 16.877], [-4.535, 7.514, 16.922], [-0.062, 1.241, 16.897], [-0.95, 3.941, 16.979], [-10.067, 8.772, 16.924], [1.835, 3.817, 16.986], [-6.384, 4.783, 17.06], [-2.565, 3.465, 19.312], [-6.045, 6.998, 19.357], [-6.726, 9.883, 19.316], [-11.707, 8.459, 19.297], [-9.596, 10.608, 19.361], [-8.831, 7.75, 19.362], [-3.233, 6.316, 19.441], [0.338, 2.814, 19.363], [-3.9, 9.132, 19.41], [2.44, 4.987, 19.387], [-0.465, 5.571, 19.433], [-5.316, 4.11, 19.457], [-8.37, 9.356, 21.761], [-5.556, 8.655, 21.785], [-10.497, 7.226, 21.727], [-7.68, 6.533, 21.799], [-4.878, 5.826, 21.837], [-2.033, 5.101, 21.815], [0.836, 4.398, 21.781], [-2.742, 7.941, 21.842], [-4.135, 2.989, 21.805], [-1.295, 2.289, 21.743], [1.547, 1.564, 21.733], [3.683, 3.697, 21.756], [-8.86, 7.722, 24.186], [-6.063, 7.019, 24.236], [-6.741, 9.832, 24.17], [-3.919, 9.132, 24.222], [-5.354, 4.198, 24.227], [-2.52, 3.478, 24.161], [0.341, 2.769, 24.112], [-3.241, 6.305, 24.215], [-0.388, 5.616, 24.159], [2.467, 4.894, 24.115], [-11.669, 8.415, 24.126], [-9.559, 10.549, 24.145]]}, "structure_relaxed_in_r2scan": {"lattice_angstrom": [[4.247, 4.248, 0.0], [-12.742, 8.496, 0.0], [-0.464, 3.454, 43.225]], "species": ["Au", "Au", "Au", "Au", "Au", "Au", "Au", "Au", "Au", "Au", "Au", "Au", "Au", "Au", "Au", "Au", "Au", "Au", "Au", "Au", "Au", "Au", "Au", "Au", "In", "In", "In", "In", "In", "As", "As", "As", "As", "As", "In", "In", "In", "In", "In", "P", "P", "P", "P", "P", "In", "In", "In", "In", "In", "As", "As", "As", "As", "As", "In", "In", "In", "In", "In", "P", "P", "P", "P", "P", "In", "In", "In", "In", "In", "As", "As", "As", "As", "As", "In", "In", "In", "In", "In", "P", "P", "P", "P", "P", "In", "In", "In", "In", "In", "As", "As", "As", "As", "As", "In", "In", "In", "In", "In", "P", "P", "P", "P", "P", "In", "In", "In", "In", "In", "As", "As", "As", "As", "As", "In", "Au", "Au", "In", "In", "Au", "Au", "Au", "Au", "Au", "In", "Au", "Au", "In", "Au", "Au", "Au", "Au", "Au", "Au", "Au", "Au", "Au", "Au", "Au", "Au", "Au", "Au", "Au", "Au", "Au", "Au", "Au", "Au", "Au", "Au", "Au", "Au", "Au", "Au", "Au", "Au", "Au", "Au", "Au", "Au", "Au", "Au", "Au", "Au", "Au", "Au"], "cartesian_positions_angstrom": [[-8.133, 10.462, -16.87], [-0.392, 0.541, -16.822], [1.745, 2.654, -16.816], [-4.636, 6.896, -16.764], [-10.292, 8.33, -16.815], [-1.15, 3.359, -16.756], [-7.442, 7.593, -16.767], [-5.311, 9.758, -16.743], [-3.972, 4.042, -16.659], [1.025, 5.501, -16.68], [-6.789, 4.798, -16.632], [-1.799, 6.202, -16.636], [-8.622, 8.962, -14.514], [0.559, 3.712, -14.462], [-9.368, 11.639, -14.433], [-5.822, 8.164, -14.378], [-11.429, 9.51, -14.382], [-5.154, 5.373, -14.323], [-2.324, 4.479, -14.28], [-6.542, 10.978, -14.376], [-2.995, 7.335, -14.296], [-1.509, 1.697, -14.293], [-0.146, 6.553, -14.127], [-7.961, 6.146, -14.114], [-0.027, 0.098, -12.154], [-4.212, 8.524, -12.12], [-4.221, 4.114, -12.086], [-0.082, 4.671, -12.065], [-8.46, 7.988, -12.048], [2.1, 4.281, -10.552], [-10.626, 8.476, -10.563], [-6.345, 8.491, -10.521], [-6.356, 4.259, -10.504], [-2.137, 4.268, -10.466], [-6.389, 10.623, -8.952], [-2.135, 6.398, -8.928], [-6.357, 6.384, -8.941], [2.129, 2.127, -8.982], [-2.11, 2.112, -8.936], [-8.495, 6.372, -7.501], [0.0, 6.372, -7.501], [-4.247, 6.372, -7.501], [-8.495, 10.62, -7.501], [0.0, 2.124, -7.501], [-8.495, 8.496, -6.048], [-4.247, 4.248, -6.048], [-4.247, 8.496, -6.048], [0.0, 0.0, -6.048], [0.0, 4.248, -6.048], [-10.618, 8.496, -4.501], [-6.371, 4.248, -4.501], [-6.371, 8.496, -4.501], [2.124, 4.248, -4.501], [-2.124, 4.248, -4.501], [-6.371, 10.62, -2.952], [-2.124, 6.372, -2.952], [-6.371, 6.372, -2.952], [2.124, 2.124, -2.952], [-2.124, 2.124, -2.952], [-8.495, 6.372, -1.5], [0.0, 6.372, -1.5], [-4.247, 6.372, -1.5], [-8.495, 10.62, -1.5], [0.0, 2.124, -1.5], [-8.495, 8.496, -0.047], [-4.247, 4.248, -0.047], [-4.247, 8.496, -0.047], [0.0, 0.0, -0.047], [0.0, 4.248, -0.047], [-10.618, 8.496, 1.5], [-6.371, 4.248, 1.5], [-6.371, 8.496, 1.5], [2.124, 4.248, 1.5], [-2.124, 4.248, 1.5], [-6.371, 10.62, 3.048], [-2.124, 6.372, 3.048], [-6.371, 6.372, 3.048], [2.124, 2.124, 3.048], [-2.124, 2.124, 3.048], [-8.495, 6.372, 4.501], [0.0, 6.372, 4.501], [-4.247, 6.372, 4.501], [-8.495, 10.62, 4.501], [0.0, 2.124, 4.501], [-8.495, 8.496, 5.954], [-4.247, 4.248, 5.954], [-4.247, 8.496, 5.954], [0.0, 0.0, 5.954], [0.0, 4.248, 5.954], [-10.618, 8.496, 7.501], [-6.371, 4.248, 7.501], [-6.371, 8.496, 7.501], [2.124, 4.248, 7.501], [-2.124, 4.248, 7.501], [-6.369, 10.611, 9.049], [-2.118, 6.367, 9.061], [-6.361, 6.373, 9.061], [2.113, 2.122, 9.045], [-2.136, 2.132, 9.055], [-8.501, 10.62, 10.482], [-0.008, 2.118, 10.492], [-8.494, 6.313, 10.499], [-0.001, 6.402, 10.524], [-4.236, 6.352, 10.522], [-8.539, 8.467, 11.884], [0.023, 4.254, 11.93], [4.211, 4.241, 11.956], [-4.165, 8.454, 12.01], [-4.284, 4.262, 12.035], [-6.403, 8.386, 13.397], [-2.081, 4.278, 13.49], [-10.632, 8.533, 13.47], [2.111, 4.171, 13.541], [-6.359, 4.274, 13.705], [-6.53, 10.541, 14.831], [2.082, 2.064, 14.924], [-6.55, 6.472, 14.968], [-1.913, 2.108, 15.004], [-1.811, 6.302, 15.235], [-3.605, 4.953, 16.943], [-7.142, 8.492, 16.875], [-8.955, 6.214, 16.905], [0.374, 6.435, 16.932], [-8.312, 11.129, 16.884], [-4.545, 7.502, 16.921], [-0.07, 1.272, 16.935], [-0.99, 3.944, 17.024], [-10.093, 8.803, 16.946], [1.833, 3.823, 16.981], [-6.423, 4.805, 17.061], [-2.577, 3.471, 19.359], [-6.04, 6.998, 19.39], [-6.725, 9.882, 19.349], [-11.703, 8.451, 19.327], [-9.59, 10.592, 19.378], [-8.823, 7.76, 19.393], [-3.24, 6.325, 19.465], [0.356, 2.806, 19.379], [-3.918, 9.144, 19.418], [2.45, 4.981, 19.401], [-0.475, 5.566, 19.446], [-5.332, 4.121, 19.472], [-8.356, 9.358, 21.761], [-5.534, 8.638, 21.79], [-10.488, 7.215, 21.735], [-7.674, 6.518, 21.806], [-4.865, 5.81, 21.833], [-2.015, 5.094, 21.811], [0.856, 4.4, 21.763], [-2.725, 7.933, 21.844], [-4.126, 2.974, 21.79], [-1.279, 2.283, 21.735], [1.554, 1.558, 21.733], [3.69, 3.694, 21.744], [-8.848, 7.737, 24.148], [-6.059, 7.028, 24.205], [-6.737, 9.839, 24.126], [-3.91, 9.136, 24.194], [-5.34, 4.208, 24.194], [-2.512, 3.489, 24.121], [0.353, 2.782, 24.069], [-3.24, 6.311, 24.173], [-0.386, 5.63, 24.125], [2.474, 4.906, 24.079], [-11.655, 8.421, 24.087], [-9.557, 10.562, 24.107]]}}, {"contact_face": "(100)", "contact_strains_percent": [-2.9, -2.9], "area_angstrom2": 72.2, "formula": "As20Au63In41P16", "electron_barrier_eV": -0.0, "hole_barrier_eV": 0.75, "interface_energy_J_per_m2": 0.38, "rough_electron_barriers_at_the_semiconductors_upper_and_lower_faces_from_the_field_in_its_middle_eV": [-0.09, 0.08], "k_mesh": [4, 4, 1], "largest_force_eV_per_angstrom": 0.044, "relaxation_settled": true, "thickest_mixed_layer_angstrom": 1.9, "contact_atoms": 63, "contact_atoms_over_3.6_angstrom_from_the_semiconductors": 41, "structure_from_the_learned_potential": {"lattice_angstrom": [[8.495, 0.0, 0.0], [0.0, 8.496, 0.0], [1.257, -1.72, 44.805]], "species": ["Au", "Au", "Au", "Au", "Au", "Au", "Au", "Au", "Au", "Au", "Au", "Au", "Au", "Au", "Au", "Au", "Au", "Au", "In", "In", "In", "In", "As", "As", "As", "As", "In", "In", "In", "In", "P", "P", "P", "P", "In", "In", "In", "In", "As", "As", "As", "As", "In", "In", "In", "In", "P", "P", "P", "P", "In", "In", "In", "In", "As", "As", "As", "As", "In", "In", "In", "In", "P", "P", "P", "P", "In", "In", "In", "In", "As", "As", "As", "As", "In", "In", "In", "In", "P", "P", "P", "P", "In", "In", "In", "In", "As", "As", "As", "As", "In", "In", "In", "In", "Au", "Au", "Au", "Au", "Au", "Au", "Au", "In", "Au", "Au", "Au", "Au", "Au", "Au", "Au", "Au", "Au", "Au", "Au", "Au", "Au", "Au", "Au", "Au", "Au", "Au", "Au", "Au", "Au", "Au", "Au", "Au", "Au", "Au", "Au", "Au", "Au", "Au", "Au", "Au", "Au", "Au", "Au", "Au", "Au", "Au"], "cartesian_positions_angstrom": [[4.254, 6.377, -16.561], [1.433, 6.378, -16.531], [7.076, 6.378, -16.527], [4.252, 0.729, -16.514], [4.252, 3.527, -16.514], [7.08, 0.747, -16.434], [1.426, 3.51, -16.435], [1.426, 0.748, -16.436], [7.08, 3.509, -16.43], [8.501, 5.014, -14.378], [8.499, 7.745, -14.377], [2.826, 4.992, -14.34], [2.824, 7.763, -14.338], [5.679, 7.768, -14.336], [5.681, 4.996, -14.335], [5.654, 2.134, -14.132], [2.846, 2.13, -14.128], [0.002, 2.135, -14.041], [4.248, 3.917, -12.212], [4.249, 0.352, -12.213], [8.495, 0.336, -11.956], [8.491, 3.939, -11.954], [6.313, 4.222, -10.522], [2.177, 4.219, -10.526], [6.317, 0.039, -10.525], [2.181, 0.036, -10.527], [6.36, 6.38, -8.976], [6.363, 2.13, -8.919], [2.135, 6.377, -8.976], [2.131, 2.128, -8.92], [8.495, 6.372, -7.501], [8.495, 2.124, -7.501], [4.247, 6.372, -7.501], [4.247, 2.124, -7.501], [0.0, 0.0, -6.048], [8.495, 4.248, -6.048], [4.247, 0.0, -6.048], [4.247, 4.248, -6.048], [6.371, 8.496, -4.501], [6.371, 4.248, -4.501], [2.124, 8.496, -4.501], [2.124, 4.248, -4.501], [6.371, 6.372, -2.952], [6.371, 2.124, -2.952], [2.124, 6.372, -2.952], [2.124, 2.124, -2.952], [8.495, 6.372, -1.5], [8.495, 2.124, -1.5], [4.247, 6.372, -1.5], [4.247, 2.124, -1.5], [0.0, 0.0, -0.047], [8.495, 4.248, -0.047], [4.247, 0.0, -0.047], [4.247, 4.248, -0.047], [6.371, 8.496, 1.5], [6.371, 4.248, 1.5], [2.124, 8.496, 1.5], [2.124, 4.248, 1.5], [6.371, 6.372, 3.048], [6.371, 2.124, 3.048], [2.124, 6.372, 3.048], [2.124, 2.124, 3.048], [8.495, 6.372, 4.501], [8.495, 2.124, 4.501], [4.247, 6.372, 4.501], [4.247, 2.124, 4.501], [0.0, 0.0, 5.954], [8.495, 4.248, 5.954], [4.247, 0.0, 5.954], [4.247, 4.248, 5.954], [6.371, 8.496, 7.501], [6.371, 4.248, 7.501], [2.124, 8.496, 7.501], [2.124, 4.248, 7.501], [6.389, 6.377, 9.045], [6.387, 2.12, 9.028], [2.098, 6.372, 9.053], [2.098, 2.124, 9.036], [4.25, 2.117, 10.45], [4.25, 6.394, 10.479], [8.484, 2.092, 10.523], [8.485, 6.373, 10.566], [4.283, 4.247, 11.858], [4.215, 0.026, 11.914], [8.476, 4.213, 11.97], [8.469, 0.007, 12.034], [2.185, 4.17, 13.47], [6.284, 0.004, 13.547], [2.141, 0.05, 13.559], [6.346, 4.105, 13.587], [2.392, 6.336, 14.956], [5.916, 6.34, 14.986], [2.558, 2.147, 15.171], [5.896, 1.999, 15.275], [8.367, 4.722, 15.419], [4.138, 6.215, 17.075], [4.06, 0.543, 17.21], [4.159, 3.374, 17.208], [1.301, 3.228, 17.383], [6.893, 0.434, 17.416], [1.279, 6.118, 17.421], [1.161, 0.411, 17.434], [6.982, 3.261, 17.475], [6.967, 6.145, 17.486], [2.71, 7.496, 19.509], [2.728, 4.667, 19.506], [5.482, 7.509, 19.537], [5.5, 4.679, 19.542], [2.688, 1.841, 19.596], [5.494, 1.85, 19.606], [8.378, 4.661, 19.62], [8.343, 7.497, 19.672], [8.35, 1.838, 19.688], [1.28, 3.25, 21.797], [1.272, 0.404, 21.809], [1.284, 6.069, 21.772], [6.925, 3.251, 21.796], [6.915, 0.408, 21.797], [6.92, 6.069, 21.779], [4.1, 3.257, 21.762], [4.09, 0.409, 21.743], [4.1, 6.079, 21.734], [8.346, 1.821, 23.978], [8.345, 7.486, 23.967], [8.349, 4.656, 23.963], [5.509, 1.822, 23.951], [5.508, 7.491, 23.944], [5.512, 4.659, 23.942], [2.682, 1.822, 23.959], [2.682, 7.489, 23.951], [2.685, 4.659, 23.947], [6.932, 0.406, 26.143], [6.933, 6.078, 26.12], [6.932, 3.232, 26.125], [4.088, 0.407, 26.136], [4.092, 6.079, 26.113], [4.091, 3.233, 26.116], [1.264, 0.406, 26.172], [1.267, 6.081, 26.144], [1.266, 3.228, 26.15]]}, "structure_relaxed_in_r2scan": {"lattice_angstrom": [[8.495, 0.0, 0.0], [0.0, 8.496, 0.0], [1.306, -1.732, 44.709]], "species": ["Au", "Au", "Au", "Au", "Au", "Au", "Au", "Au", "Au", "Au", "Au", "Au", "Au", "Au", "Au", "Au", "Au", "Au", "In", "In", "In", "In", "As", "As", "As", "As", "In", "In", "In", "In", "P", "P", "P", "P", "In", "In", "In", "In", "As", "As", "As", "As", "In", "In", "In", "In", "P", "P", "P", "P", "In", "In", "In", "In", "As", "As", "As", "As", "In", "In", "In", "In", "P", "P", "P", "P", "In", "In", "In", "In", "As", "As", "As", "As", "In", "In", "In", "In", "P", "P", "P", "P", "In", "In", "In", "In", "As", "As", "As", "As", "In", "In", "In", "In", "Au", "Au", "Au", "Au", "Au", "Au", "Au", "In", "Au", "Au", "Au", "Au", "Au", "Au", "Au", "Au", "Au", "Au", "Au", "Au", "Au", "Au", "Au", "Au", "Au", "Au", "Au", "Au", "Au", "Au", "Au", "Au", "Au", "Au", "Au", "Au", "Au", "Au", "Au", "Au", "Au", "Au", "Au", "Au", "Au", "Au"], "cartesian_positions_angstrom": [[4.232, 6.386, -16.542], [1.416, 6.38, -16.546], [7.056, 6.38, -16.534], [4.236, 0.738, -16.483], [4.235, 3.535, -16.477], [7.066, 0.75, -16.402], [1.411, 3.519, -16.404], [1.414, 0.752, -16.41], [7.064, 3.52, -16.396], [8.5, 5.042, -14.391], [8.497, 7.739, -14.387], [2.818, 5.007, -14.337], [2.814, 7.758, -14.332], [5.667, 7.763, -14.339], [5.666, 5.012, -14.344], [5.647, 2.139, -14.124], [2.844, 2.132, -14.113], [0.001, 2.139, -14.06], [4.256, 3.937, -12.243], [4.254, 0.366, -12.242], [8.507, 0.361, -11.988], [8.506, 3.951, -11.997], [6.318, 4.225, -10.536], [2.192, 4.222, -10.533], [6.317, 0.027, -10.542], [2.193, 0.024, -10.537], [6.362, 6.374, -8.986], [6.363, 2.126, -8.945], [2.134, 6.371, -8.984], [2.134, 2.124, -8.943], [8.495, 6.372, -7.501], [8.495, 2.124, -7.501], [4.247, 6.372, -7.501], [4.247, 2.124, -7.501], [0.0, 0.0, -6.048], [8.495, 4.248, -6.048], [4.247, 0.0, -6.048], [4.247, 4.248, -6.048], [6.371, 8.496, -4.501], [6.371, 4.248, -4.501], [2.124, 8.496, -4.501], [2.124, 4.248, -4.501], [6.371, 6.372, -2.952], [6.371, 2.124, -2.952], [2.124, 6.372, -2.952], [2.124, 2.124, -2.952], [8.495, 6.372, -1.5], [8.495, 2.124, -1.5], [4.247, 6.372, -1.5], [4.247, 2.124, -1.5], [0.0, 0.0, -0.047], [8.495, 4.248, -0.047], [4.247, 0.0, -0.047], [4.247, 4.248, -0.047], [6.371, 8.496, 1.5], [6.371, 4.248, 1.5], [2.124, 8.496, 1.5], [2.124, 4.248, 1.5], [6.371, 6.372, 3.048], [6.371, 2.124, 3.048], [2.124, 6.372, 3.048], [2.124, 2.124, 3.048], [8.495, 6.372, 4.501], [8.495, 2.124, 4.501], [4.247, 6.372, 4.501], [4.247, 2.124, 4.501], [0.0, 0.0, 5.954], [8.495, 4.248, 5.954], [4.247, 0.0, 5.954], [4.247, 4.248, 5.954], [6.371, 8.496, 7.501], [6.371, 4.248, 7.501], [2.124, 8.496, 7.501], [2.124, 4.248, 7.501], [6.385, 6.375, 9.057], [6.381, 2.118, 9.04], [2.098, 6.369, 9.064], [2.102, 2.122, 9.047], [4.246, 2.109, 10.457], [4.246, 6.383, 10.485], [8.481, 2.089, 10.518], [8.481, 6.359, 10.567], [4.275, 4.238, 11.887], [4.215, 0.012, 11.937], [8.462, 4.197, 11.993], [8.468, -0.003, 12.04], [2.171, 4.16, 13.493], [6.29, 0.016, 13.554], [2.131, 0.046, 13.565], [6.333, 4.104, 13.618], [2.407, 6.332, 14.998], [5.923, 6.368, 15.047], [2.584, 2.142, 15.206], [5.903, 2.003, 15.317], [8.348, 4.817, 15.464], [4.138, 6.226, 17.118], [4.036, 0.565, 17.276], [4.161, 3.393, 17.239], [1.291, 3.233, 17.4], [6.873, 0.456, 17.442], [1.273, 6.127, 17.462], [1.134, 0.418, 17.389], [6.991, 3.264, 17.513], [6.967, 6.168, 17.547], [2.7, 7.513, 19.522], [2.718, 4.676, 19.527], [5.476, 7.527, 19.574], [5.495, 4.688, 19.551], [2.681, 1.85, 19.618], [5.488, 1.865, 19.634], [8.367, 4.664, 19.668], [8.341, 7.522, 19.709], [8.351, 1.841, 19.72], [1.286, 3.26, 21.806], [1.274, 0.406, 21.83], [1.289, 6.077, 21.77], [6.924, 3.26, 21.807], [6.905, 0.414, 21.816], [6.92, 6.073, 21.787], [4.098, 3.273, 21.764], [4.08, 0.414, 21.763], [4.101, 6.084, 21.725], [8.352, 1.823, 23.966], [8.348, 7.484, 23.954], [8.357, 4.661, 23.938], [5.508, 1.829, 23.921], [5.504, 7.492, 23.91], [5.513, 4.667, 23.922], [2.693, 1.825, 23.946], [2.69, 7.487, 23.934], [2.697, 4.667, 23.922], [6.946, 0.407, 26.095], [6.946, 6.084, 26.074], [6.944, 3.225, 26.074], [4.112, 0.409, 26.091], [4.107, 6.087, 26.065], [4.109, 3.223, 26.067], [1.284, 0.406, 26.141], [1.281, 6.088, 26.094], [1.281, 3.216, 26.094]]}}], "notes_on_the_results": {"notes": ["at electron barriers under 0.10 eV the Fermi level is inside r²SCAN's own conduction band, whose electrons may hold the barrier up", "in 3 of its 4 cells the two crystals have mixed, so the interface isn't abrupt: the barrier there is that of the mixed layer found, and not of the contact's own crystal and face, and the interface energy includes the heat of that reaction, as far as this thin cell and short search let it go", "the search could add or remove atoms at the chemical potentials given, as if from a reservoir, and the interface energy includes what that gained; had the two crystals been their only source, with pure elements left over or the alloy's proportions shifted, the same cells would give 0.60 J/m², or less if those elements reacted in turn", "along (001) this ordered alloy is a stack of pure planes, and the search tried only three of each face's four endings, so which parent compound's layer meets the contact, and a surplus of up to a plane, may come from that limit or from only a slight preference"]}, "run_times": ["structure search with the learned potential PET-MAD, 6 runs (66 to 166 atoms): 417 to 994 s each on 16 vCPUs (AMD EPYC, Intel Xeon).", "r²SCAN relaxation in our DFT code, 4 runs (66 to 166 atoms): 90 to 365 s each on 16 vCPUs (AMD EPYC, Intel Xeon).", "r²SCAN single point in our DFT code (66 atoms): 243 s on 16 vCPUs (Intel Xeon).", "r²SCAN single point in our DFT code, 3 runs (132 to 166 atoms): 211 to 348 s each on 60 vCPUs (Intel Xeon)."]}